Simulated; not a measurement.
{"material": "amorphous SiO₂/largely crystalline HfO₂ with an oxide layer of 50% Ca and 50% Sc", "family": "dipole layers between amorphous silica and largely crystalline hafnia", "design": {"dopant": "Sc", "codopant": "Ca", "share": 50}, "added_cations_1e14_per_cm2": {"Ca": 3.63, "Sc": 3.63}, "method": "Learned potentials made this structure. NEP89 quenched the two films, and PET-MAD relaxed them, and then, with every mass set to 25 u, melted the middle of the stack at 5000 K, held it at 3200 K for 4.5 ps, cooled it to 1400 K in 9 ps and then to 100 K, and relaxed it. r²SCAN at 500 eV (PAW, Γ point, dipole correction) then relaxed it for up to 12 steps, towards 0.12 eV/Å. Atoms tagged 0 stayed where the potentials put them, and those tagged 2 moved as one body. The undoped stacks' and crystalline oxides' values were calculated beforehand in the DFT code, with the same PAW files. A threshold shift is the vacuum step of a blank, which is the same stack with a layer of HfO₂, less this stack's.", "check_against_measurements": "This method missed its check: for six elements, differences between mean shifts were 0.32 V off, where 0.25 was allowed and predicting no change gives 0.44. That supports a large change's direction, and not its size. The other quantities are unchecked. No measured shift was compared for Ca. Measured with Sc alone, in other stacks: −0.05 V for a whole film of its oxide, with fixed charge taken out (Adachi et al., ECS Transactions 11(4), 157, 2007).", "limits": "There is no silicon channel, gate metal or fixed charge, and the layer was put at the interface by hand. The potentials have no explicit long-range electrostatics. PET-MAD's energies favour large dipoles more than r²SCAN's do, so it probably exaggerates differences between layers. The slab's free faces can set its gap. The melt's height is fixed by an assumed volume for each oxide, which the added thickness mostly repeats.", "note": "This is one small glass. Its step scatters from glass to glass by 0.6 to 1.2 V, depending on the layer, so only the mean of many is a prediction. A state's shares are as the DFT code divides it among the atoms, and another division would give other shares.", "zero_of_the_shifts": "The blank only adds HfO₂ to HfO₂, which should shift nothing, yet its vacuum step lies 0.26 ± 0.05 V from that of the stack with no layer, for an unknown cause. So the zero of these shifts is unsure by about that much, and those from the blank were mostly more negative than the measured ones.", "threshold_shift_of_all_cells_V": {"mean": -0.496, "standard_error": 0.076, "cells": 128, "mean_from_the_stack_with_no_layer": -0.231}, "r2SCAN": {"vacuum_step_hafnia_less_silica_eV": -2.154, "slab_gap_eV": 3.731, "highest_filled_state_shares": {"O": 0.94, "Si": 0.01, "Hf": 0.01, "Ca": 0.01, "Sc": 0.03}, "lowest_empty_state_shares": {"O": 0.39, "Si": 0.0, "Hf": 0.61, "Ca": 0.0, "Sc": 0.0}, "threshold_shift_V": 0.766, "largest_force_left_eV_per_angstrom": 0.103, "dopants": {"Ca": {"effective_coordination_number": 5.26, "oxygen_bond_angstrom": 2.361, "share_of_its_oxygens_on_Si": 0.52, "share_of_its_oxygens_on_Hf": 0.57}, "Sc": {"effective_coordination_number": 4.64, "oxygen_bond_angstrom": 2.041, "share_of_its_oxygens_on_Si": 0.53, "share_of_its_oxygens_on_Hf": 0.4}}, "Si_O_Si_bridges": 40, "oxygens_on_one_Si": 16, "O_O_bonds": 0}, "structure_from_the_learned_potentials": {"cell_angstrom": [10.5, 10.5, 29.0], "elements": "O O O Si O O Si Si O O O O O O Si O O Si Si O O O Si O O Si Si Si Si O O O Si Si O O O O O O O O O Si O Si O O O O O O Si Si Si O Si O Si O Si O O Si O Si Si O O O O O O O Hf O O O Hf O O O Hf O O O O Hf Hf Hf O Hf Hf Hf O Hf Hf O Hf O Hf Hf O O O Hf Hf O O O O O Hf O O O Hf O O O Hf Hf O Hf O Hf Hf O O O O O O O O O Hf O O O O O O O O O O Ca O O O O Sc O Sc Sc Ca O O Sc Ca Ca", "tags": "001010111011001110000110000011110101011110001100110011000111111100001100212122211211121222112121112111212212211112122212222121111112221122221212111111111111111111", "positions_angstrom": [[1.993, 1.491, 9.068], [4.124, 2.274, 7.671], [0.784, 10.215, 11.922], [9.264, 4.665, 6.147], [9.092, 9.106, 10.486], [5.684, 2.677, 5.64], [4.62, 9.899, 9.702], [5.191, 1.724, 11.554], [5.296, 0.83, 10.221], [8.797, 4.752, 7.701], [9.689, 6.709, 14.927], [1.121, 5.628, 9.691], [2.145, 7.383, 8.131], [10.11, 0.345, 8.824], [6.308, 4.732, 10.99], [10.034, 8.14, 12.804], [3.229, 3.787, 9.864], [0.971, 0.713, 8.061], [4.201, 2.12, 6.065], [4.209, 0.537, 5.703], [8.827, 8.846, 6.156], [3.172, 9.84, 10.338], [8.708, 10.31, 9.457], [0.707, 1.694, 6.778], [6.186, 9.282, 6.136], [2.077, 8.446, 6.899], [9.853, 7.606, 6.466], [4.667, 9.713, 6.524], [4.588, 7.352, 11.075], [4.539, 5.983, 14.092], [7.664, 4.674, 11.856], [6.623, 4.609, 9.393], [0.854, 7.152, 9.096], [9.006, 3.814, 11.544], [7.365, 2.613, 7.77], [5.452, 3.368, 11.434], [4.688, 10.034, 8.113], [1.661, 3.1, 17.98], [3.464, 6.491, 10.282], [0.843, 8.049, 10.424], [4.024, 8.172, 12.372], [10.065, 7.369, 8.093], [2.804, 2.816, 5.492], [7.881, 3.848, 8.688], [6.404, 1.214, 12.561], [8.02, 1.023, 12.182], [1.689, 9.894, 7.503], [1.978, 3.761, 7.769], [8.889, 2.39, 12.367], [5.64, 6.126, 11.412], [3.549, 8.567, 6.223], [7.71, 10.076, 8.16], [6.675, 3.004, 15.934], [2.507, 5.18, 10.455], [2.926, 2.761, 8.638], [8.186, 3.61, 5.474], [1.425, 3.113, 6.384], [5.354, 8.488, 10.155], [0.177, 7.799, 14.259], [8.484, 0.141, 13.432], [5.458, 5.493, 15.286], [8.031, 0.8, 10.564], [5.431, 3.809, 15.205], [10.43, 8.937, 11.434], [9.304, 6.249, 5.73], [7.235, 2.443, 6.148], [7.643, 9.903, 6.549], [7.726, 0.898, 5.858], [8.895, 3.474, 9.936], [10.248, 4.486, 12.241], [0.268, 4.088, 5.813], [0.856, 7.983, 5.915], [8.258, 4.747, 23.474], [3.108, 8.139, 16.423], [1.714, 2.994, 23.098], [6.843, 4.613, 19.75], [8.256, 1.248, 23.47], [0.243, 9.995, 21.712], [9.629, 8.244, 21.999], [4.172, 1.089, 19.844], [6.993, 5.909, 15.26], [0.241, 2.996, 21.711], [4.988, 8.198, 17.335], [9.237, 10.319, 17.734], [9.385, 4.773, 19.919], [2.966, 10.002, 21.515], [3.933, 8.136, 19.389], [1.715, 9.995, 23.1], [1.715, 6.494, 23.094], [6.966, 6.494, 23.102], [6.218, 1.458, 16.186], [2.971, 2.788, 19.397], [4.381, 8.247, 21.996], [2.605, 9.918, 19.372], [3.009, 8.247, 23.466], [8.096, 10.162, 19.277], [8.061, 6.348, 19.389], [6.333, 9.651, 18.223], [6.962, 2.994, 23.098], [6.242, 6.81, 18.532], [8.295, 3.091, 19.311], [8.752, 5.217, 15.864], [0.566, 1.246, 23.526], [8.958, 6.173, 17.605], [3.009, 4.744, 23.464], [9.629, 1.245, 21.999], [0.236, 1.314, 17.997], [5.818, 8.249, 23.526], [5.491, 2.994, 21.708], [4.519, 2.945, 18.073], [0.952, 1.187, 16.053], [9.422, 2.806, 17.718], [5.386, 1.021, 18.076], [2.967, 6.496, 21.51], [4.762, 5.91, 16.736], [5.493, 6.497, 21.712], [4.376, 1.244, 21.998], [0.568, 4.748, 23.524], [1.371, 8.263, 19.807], [8.217, 9.995, 21.515], [6.964, 9.995, 23.098], [9.627, 4.745, 21.999], [8.259, 8.245, 23.472], [5.422, 4.849, 18.399], [0.568, 8.242, 23.525], [2.473, 6.724, 19.466], [2.098, 9.965, 15.987], [6.951, 1.478, 19.235], [2.406, 4.861, 12.038], [8.88, 8.235, 19.674], [3.02, 9.837, 14.231], [8.215, 6.495, 21.516], [0.243, 6.494, 21.704], [5.817, 4.745, 23.523], [9.413, 1.293, 19.884], [1.589, 6.065, 17.865], [4.38, 4.745, 21.994], [5.815, 1.244, 23.525], [2.962, 2.991, 21.511], [3.008, 1.247, 23.474], [3.802, 4.842, 19.735], [8.213, 2.999, 21.514], [10.452, 4.245, 15.33], [5.495, 9.996, 21.706], [1.639, 1.211, 19.595], [3.81, 1.53, 12.354], [1.269, 9.878, 17.891], [10.385, 8.085, 17.671], [0.432, 8.947, 15.384], [2.403, 4.23, 14.815], [8.032, 3.225, 15.128], [6.945, 3.828, 17.346], [3.669, 7.801, 14.37], [5.52, 8.524, 15.481], [1.533, 4.468, 16.552], [2.749, 10.191, 12.189], [3.911, 3.775, 13.323], [1.625, 7.059, 14.003], [3.811, 10.298, 17.559], [1.088, 5.107, 13.563], [9.864, 2.011, 14.569], [6.568, 10.248, 14.563]]}, "structure_after_r2SCAN": {"cell_angstrom": [10.5, 10.5, 29.0], "elements": "O O O Si O O Si Si O O O O O O Si O O Si Si O O O Si O O Si Si Si Si O O O Si Si O O O O O O O O O Si O Si O O O O O O Si Si Si O Si O Si O Si O O Si O Si Si O O O O O O O Hf O O O Hf O O O Hf O O O O Hf Hf Hf O Hf Hf Hf O Hf Hf O Hf O Hf Hf O O O Hf Hf O O O O O Hf O O O Hf O O O Hf Hf O Hf O Hf Hf O O O O O O O O O Hf O O O O O O O O O O Ca O O O O Sc O Sc Sc Ca O O Sc Ca Ca", "tags": "001010111011001110000110000011110101011110001100110011000111111100001100212122211211121222112121112111212212211112122212222121111112221122221212111111111111111111", "positions_angstrom": [[1.993, 1.491, 9.068], [4.124, 2.274, 7.671], [0.666, 10.117, 11.948], [9.264, 4.665, 6.147], [9.041, 9.052, 10.391], [5.684, 2.677, 5.64], [4.592, 9.815, 9.676], [5.138, 1.634, 11.504], [5.288, 0.718, 10.206], [8.797, 4.752, 7.701], [9.537, 6.391, 14.672], [1.073, 5.611, 9.646], [2.145, 7.383, 8.131], [10.11, 0.345, 8.824], [6.225, 4.63, 10.972], [9.8, 8.0, 12.653], [3.212, 3.783, 9.86], [0.971, 0.713, 8.061], [4.201, 2.12, 6.065], [4.209, 0.537, 5.703], [8.827, 8.846, 6.156], [3.127, 9.746, 10.272], [8.702, 10.306, 9.423], [0.707, 1.694, 6.778], [6.186, 9.282, 6.136], [2.077, 8.446, 6.899], [9.853, 7.606, 6.466], [4.667, 9.713, 6.524], [4.577, 7.276, 11.029], [4.279, 5.71, 13.899], [7.53, 4.464, 11.897], [6.61, 4.584, 9.39], [0.854, 7.152, 9.096], [8.912, 3.697, 11.526], [7.365, 2.613, 7.77], [5.323, 3.275, 11.354], [4.688, 10.034, 8.113], [1.156, 2.722, 17.935], [3.395, 6.444, 10.308], [0.835, 8.032, 10.431], [4.06, 8.13, 12.322], [10.065, 7.369, 8.093], [2.804, 2.816, 5.492], [7.881, 3.848, 8.688], [6.348, 1.184, 12.522], [7.954, 0.948, 12.153], [1.689, 9.894, 7.503], [1.978, 3.761, 7.769], [8.89, 2.272, 12.365], [5.615, 6.054, 11.377], [3.549, 8.567, 6.223], [7.71, 10.076, 8.16], [6.363, 2.636, 15.708], [2.425, 5.139, 10.434], [2.926, 2.761, 8.638], [8.186, 3.61, 5.474], [1.425, 3.113, 6.384], [5.328, 8.398, 10.092], [-0.03, 7.574, 14.055], [8.328, -0.02, 13.371], [5.168, 5.173, 15.091], [8.002, 0.757, 10.544], [5.148, 3.494, 14.995], [10.323, 8.866, 11.381], [9.304, 6.249, 5.73], [7.235, 2.443, 6.148], [7.643, 9.903, 6.549], [7.726, 0.898, 5.858], [8.848, 3.389, 9.923], [10.107, 4.51, 12.117], [0.268, 4.088, 5.813], [0.856, 7.983, 5.915], [7.822, 4.264, 23.218], [2.826, 7.766, 16.212], [1.278, 2.512, 22.842], [6.45, 4.172, 19.531], [7.82, 0.765, 23.213], [-0.193, 9.513, 21.456], [9.193, 7.762, 21.743], [3.808, 0.637, 19.599], [6.699, 5.606, 15.095], [-0.195, 2.514, 21.454], [4.684, 7.774, 17.132], [8.866, 9.838, 17.5], [8.996, 4.28, 19.646], [2.53, 9.52, 21.258], [3.573, 7.691, 19.171], [1.279, 9.513, 22.844], [1.279, 6.011, 22.838], [6.53, 6.012, 22.846], [5.897, 1.081, 15.911], [2.584, 2.331, 19.174], [3.945, 7.764, 21.74], [2.249, 9.464, 19.14], [2.573, 7.765, 23.21], [7.708, 9.693, 19.021], [7.71, 5.888, 19.127], [5.955, 9.237, 17.995], [6.526, 2.512, 22.842], [5.902, 6.375, 18.338], [7.887, 2.627, 19.017], [8.498, 4.927, 15.544], [0.13, 0.764, 23.27], [8.628, 5.747, 17.337], [2.573, 4.262, 23.208], [9.193, 0.763, 21.742], [-0.125, 0.851, 17.854], [5.382, 7.766, 23.27], [5.055, 2.512, 21.452], [4.083, 2.512, 17.794], [0.745, 0.883, 15.955], [8.991, 2.248, 17.42], [5.028, 0.631, 17.805], [2.531, 6.014, 21.254], [4.455, 5.535, 16.539], [5.057, 6.014, 21.456], [3.94, 0.762, 21.742], [0.132, 4.265, 23.268], [1.002, 7.789, 19.545], [7.781, 9.513, 21.259], [6.528, 9.513, 22.842], [9.191, 4.263, 21.743], [7.823, 7.763, 23.216], [5.05, 4.401, 18.182], [0.132, 7.76, 23.269], [2.112, 6.273, 19.202], [1.842, 9.658, 15.829], [6.558, 1.018, 19.005], [2.239, 4.752, 11.984], [8.506, 7.767, 19.445], [2.847, 9.622, 14.132], [7.779, 6.013, 21.26], [-0.193, 6.012, 21.448], [5.381, 4.263, 23.267], [9.017, 0.827, 19.634], [1.248, 5.653, 17.582], [3.944, 4.262, 21.738], [5.379, 0.762, 23.269], [2.526, 2.508, 21.255], [2.572, 0.764, 23.218], [3.418, 4.378, 19.502], [7.777, 2.516, 21.258], [10.19, 3.884, 15.139], [5.059, 9.514, 21.45], [1.273, 0.735, 19.418], [3.757, 1.36, 12.287], [0.906, 9.455, 17.683], [10.062, 7.665, 17.406], [0.156, 8.673, 15.22], [2.186, 3.945, 14.718], [7.721, 2.956, 14.94], [6.548, 3.326, 17.2], [3.459, 7.551, 14.202], [5.266, 8.187, 15.32], [1.228, 3.997, 16.4], [2.654, 10.053, 12.11], [3.647, 3.527, 13.16], [1.434, 6.902, 13.763], [3.439, 9.929, 17.352], [0.901, 4.92, 13.499], [9.577, 1.663, 14.608], [6.283, 9.89, 14.266]]}, "run_times": ["melt and quench of 2 cells with the learned potential PET-MAD, 64 runs (162 atoms): 2,606 to 8,072 s each on 4 vCPUs (AMD EPYC, Intel Xeon).", "r²SCAN relaxation, 128 runs (162 atoms): 84 to 991 s each on 16 vCPUs (AMD EPYC, Intel Xeon).", "HSE06 single point, 4 runs (162 atoms): 425 to 813 s each on 16 vCPUs (AMD EPYC, Intel Xeon)."]}